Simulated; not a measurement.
{"series": "Al0.67Sc0.33N with n Mg on cation sites and n Hf on cation sites, in a cell of 48 formula units, stress-free", "what_changes": "the number n", "about": "These values are gathered from the members' own records, and the series may have further members that aren't given here. A pair of members is compared in the methods that have both. The methods disagree on it if two put it in opposite orders, each by more than any stated margin, and it's otherwise too close to tell if one is within that margin. Signs are counted likewise. A percentage is null where the mean size is within the margin. Agreement between methods doesn't show that they're right.", "quantities": [{"quantity": "the rock salt phase's energy over the wurtzite phase's, in meV per formula unit", "methods_and_checks": ["DFT, from structures that the learned potential PET-MAD proposed. Each semilocal functional has its own relaxations, and any other method is a single point on those of r²SCAN+rVV10. Rock salt's cations are always quasi-random. The nearest checks against measurements follow, for r²SCAN+rVV10. The dopant's share past which rock salt is lower than wurtzite, against where it first appears in films: 33% off on 4 values (mark 25%). This missed our marks. It's 49% against 35 to 40% in AlScN, 37% against 58% in ZnMgO, and 19% against 30% in AlCrN."], "members": [{"member": "n = 0 (Al32Sc16N48)", "r²SCAN+rVV10": 101.9, "r²SCAN": 147.4, "PBEsol": 26.4, "LDA": 3.3, "HSE06": 109.0}, {"member": "n = 1 (Al30Sc16HfMgN48)", "r²SCAN+rVV10": 90.3, "r²SCAN": 136.0, "PBEsol": 18.2, "LDA": -4.8, "HSE06": 99.3}, {"member": "n = 2 (Al28Sc16Hf2Mg2N48)", "r²SCAN+rVV10": 63.7, "r²SCAN": 109.9, "PBEsol": -3.4, "LDA": -26.9, "HSE06": 74.7}, {"member": "n = 4 (Al24Sc16Hf4Mg4N48)", "note": "The wurtzite phase isn't kept in PBEsol and LDA.", "r²SCAN+rVV10": 1.4, "r²SCAN": 47.6, "HSE06": 17.6}], "agreement": {"margin": 2.0, "all methods": {"on_each_member's_sign": {"agree": 1, "disagree": 2, "too_close_to_tell": 1}, "on_each_pair's_order": {"agree": 6, "disagree": 0}}, "r²SCAN against r²SCAN+rVV10": {"on_each_member's_sign": {"agree": 3, "disagree": 0, "too_close_to_tell": 1}, "on_each_pair's_order": {"agree": 6, "disagree": 0}, "mean_difference": 45.9, "mean_absolute_difference_as_percent_of_the_mean_size": 71.4, "mean_absolute_difference_in_changes_between_members_as_percent_of_their_mean_size": 0.8}, "HSE06 against r²SCAN+rVV10": {"on_each_member's_sign": {"agree": 3, "disagree": 0, "too_close_to_tell": 1}, "on_each_pair's_order": {"agree": 6, "disagree": 0}, "mean_difference": 10.8, "mean_absolute_difference_as_percent_of_the_mean_size": 16.8, "mean_absolute_difference_in_changes_between_members_as_percent_of_their_mean_size": 8.9}, "PBEsol against r²SCAN+rVV10": {"on_each_member's_sign": {"agree": 2, "disagree": 1}, "on_each_pair's_order": {"agree": 3, "disagree": 0}, "mean_difference": -71.6, "mean_absolute_difference_as_percent_of_the_mean_size": 83.9, "mean_absolute_difference_in_changes_between_members_as_percent_of_their_mean_size": 22.0}, "LDA against r²SCAN+rVV10": {"on_each_member's_sign": {"agree": 1, "disagree": 2}, "on_each_pair's_order": {"agree": 3, "disagree": 0}, "mean_difference": -94.8, "mean_absolute_difference_as_percent_of_the_mean_size": 111.1, "mean_absolute_difference_in_changes_between_members_as_percent_of_their_mean_size": 20.9}}}, {"quantity": "the wurtzite phase's gap, in eV", "methods_and_checks": ["DFT, from structures that the learned potential PET-MAD proposed. Each semilocal functional has its own relaxations, and any other method is a single point on those of r²SCAN+rVV10. The gap counts a defect's level. The nearest checks against measurements follow. The HSE06 gap, against AlScN, AlBN, AlYN and ZnMgO films: 12% off on 13 values (mark 10%); the changes are 39% off; 7 of 8 go the right way. This missed our marks."], "members": [{"member": "n = 0 (Al32Sc16N48)", "r²SCAN+rVV10": 3.7, "r²SCAN": 3.75, "PBEsol": 3.19, "LDA": 3.14, "HSE06": 4.58}, {"member": "n = 1 (Al30Sc16HfMgN48)", "r²SCAN+rVV10": 3.74, "r²SCAN": 3.78, "PBEsol": 3.25, "LDA": 3.19, "HSE06": 4.61}, {"member": "n = 2 (Al28Sc16Hf2Mg2N48)", "r²SCAN+rVV10": 3.43, "r²SCAN": 3.46, "PBEsol": 2.98, "LDA": 2.94, "HSE06": 4.25}, {"member": "n = 4 (Al24Sc16Hf4Mg4N48)", "note": "The wurtzite phase isn't kept in PBEsol and LDA.", "r²SCAN+rVV10": 2.71, "r²SCAN": 2.74, "HSE06": 3.52}], "agreement": {"margin": 0.03, "all methods": {"on_each_member's_sign": {"agree": 4, "disagree": 0}, "on_each_pair's_order": {"agree": 5, "disagree": 0, "too_close_to_tell": 1}}, "r²SCAN against r²SCAN+rVV10": {"on_each_member's_sign": {"agree": 4, "disagree": 0}, "on_each_pair's_order": {"agree": 5, "disagree": 0, "too_close_to_tell": 1}, "mean_difference": 0.0375, "mean_absolute_difference_as_percent_of_the_mean_size": 1.1, "mean_absolute_difference_in_changes_between_members_as_percent_of_their_mean_size": 2.1}, "HSE06 against r²SCAN+rVV10": {"on_each_member's_sign": {"agree": 4, "disagree": 0}, "on_each_pair's_order": {"agree": 5, "disagree": 0, "too_close_to_tell": 1}, "mean_difference": 0.845, "mean_absolute_difference_as_percent_of_the_mean_size": 24.9, "mean_absolute_difference_in_changes_between_members_as_percent_of_their_mean_size": 7.7}, "PBEsol against r²SCAN+rVV10": {"on_each_member's_sign": {"agree": 3, "disagree": 0}, "on_each_pair's_order": {"agree": 3, "disagree": 0}, "mean_difference": -0.483, "mean_absolute_difference_as_percent_of_the_mean_size": 13.3, "mean_absolute_difference_in_changes_between_members_as_percent_of_their_mean_size": 19.4}, "LDA against r²SCAN+rVV10": {"on_each_member's_sign": {"agree": 3, "disagree": 0}, "on_each_pair's_order": {"agree": 3, "disagree": 0}, "mean_difference": -0.533, "mean_absolute_difference_as_percent_of_the_mean_size": 14.7, "mean_absolute_difference_in_changes_between_members_as_percent_of_their_mean_size": 22.6}}}, {"quantity": "the barrier to uniform reversal by the layered hexagonal structure, in meV per formula unit", "methods_and_checks": ["DFT, from structures that the learned potential PET-MAD proposed. Each semilocal functional has its own relaxations, and any other method is a single point on those of r²SCAN+rVV10. A barrier is its top over the starting state, so it leaves out the larger climb from any lower structure on the way. Barriers have no measured values. The nearest checks against measurements follow, for r²SCAN+rVV10. The steepest slope of a uniform reversal's energy against its polarisation, in stress-free cells, against alloy films' coercive fields: 4.0 times as large on 9 values (mark 50%). This missed our marks. In clamped AlScN it's 6 times. Films switch by nuclei and moving walls. That slope's relative changes, against those of coercive fields: the changes are 39% off; 12 of 14 go the right way. This met our marks."], "members": [{"member": "n = 0 (Al32Sc16N48)", "r²SCAN+rVV10": 81.8, "r²SCAN": 91.2, "PBEsol": 52.7, "LDA": 46.0, "HSE06": 80.3}, {"member": "n = 1 (Al30Sc16HfMgN48)", "r²SCAN+rVV10": 68.7, "r²SCAN": 78.0, "PBEsol": 41.6, "LDA": 34.5, "HSE06": 67.4}, {"member": "n = 2 (Al28Sc16Hf2Mg2N48)", "note": "Its own record lists a doubt. The free path reaches the same state as the route by the layered hexagonal structure over a lower top whose rows are also in step, so that band's barrier may be only an upper bound. The rest of the free path needn't be uniform, though.", "r²SCAN": 62.1, "PBEsol": 28.9, "LDA": 22.1, "HSE06": 51.9}, {"member": "n = 4 (Al24Sc16Hf4Mg4N48)", "note": "The wurtzite phase isn't kept in PBEsol and LDA.", "r²SCAN+rVV10": 25.9, "r²SCAN": 33.5, "HSE06": 25.5}]}, {"quantity": "the barrier on the lowest free path found, in meV per formula unit", "methods_and_checks": ["DFT, from structures that the learned potential PET-MAD proposed. Each semilocal functional has its own relaxations, and any other method is a single point on those of r²SCAN+rVV10. A barrier is its top over the starting state, so it leaves out the larger climb from any lower structure on the way. On a free path the rows of atoms needn't reverse in step, so its barrier depends on the cell's size. The main method is r²SCAN+rVV10. The other methods have only the saddle that is highest in the main one. Barriers have no measured values. The nearest checks against measurements follow, for r²SCAN+rVV10. The steepest slope of a uniform reversal's energy against its polarisation, in stress-free cells, against alloy films' coercive fields: 4.0 times as large on 9 values (mark 50%). This missed our marks. In clamped AlScN it's 6 times. Films switch by nuclei and moving walls. That slope's relative changes, against those of coercive fields: the changes are 39% off; 12 of 14 go the right way. This met our marks."], "members": [{"member": "n = 0 (Al32Sc16N48)", "r²SCAN+rVV10": 60.0, "r²SCAN": 58.1, "PBEsol": 56.9, "HSE06": 56.9}, {"member": "n = 1 (Al30Sc16HfMgN48)", "note": "Its own record lists a doubt. In PBEsol and LDA no saddle was found near the free path's top, so it has no value there.", "r²SCAN+rVV10": 61.9, "r²SCAN": 72.4, "HSE06": 60.6}, {"member": "n = 2 (Al28Sc16Hf2Mg2N48)", "note": "Its rows are in step at its top. Its own record lists a doubt. In r²SCAN, PBEsol and LDA no saddle was found near the free path's top, so it has no value there.", "r²SCAN+rVV10": 45.2, "HSE06": 44.0}, {"member": "n = 4 (Al24Sc16Hf4Mg4N48)", "note": "The wurtzite phase isn't kept in PBEsol and LDA.", "r²SCAN+rVV10": 17.3, "r²SCAN": 25.7, "HSE06": 16.4}]}, {"quantity": "the polarisation that reverses by the layered hexagonal structure, in μC/cm²", "methods_and_checks": ["DFT, from structures that the learned potential PET-MAD proposed. Each semilocal functional has its own relaxations, and any other method is a single point on those of r²SCAN+rVV10. The nearest checks against measurements follow, for r²SCAN+rVV10. The polarisation, against the remanent one of AlScN, AlBN, AlYN, AlGdN, GaScN and ZnMgO films: 7% off on 15 values (mark 10%); the changes are 37% off; 6 of 6 go the right way. This met our marks."], "members": [{"member": "n = 0 (Al32Sc16N48)", "r²SCAN+rVV10": 110.5, "r²SCAN": 111.3, "PBEsol": 108.4, "LDA": 108.6}, {"member": "n = 1 (Al30Sc16HfMgN48)", "r²SCAN+rVV10": 107.0, "r²SCAN": 108.1, "PBEsol": 104.5, "LDA": 104.0}, {"member": "n = 2 (Al28Sc16Hf2Mg2N48)", "r²SCAN+rVV10": 103.8, "r²SCAN": 105.3, "PBEsol": 100.4, "LDA": 98.4}, {"member": "n = 4 (Al24Sc16Hf4Mg4N48)", "note": "The wurtzite phase isn't kept in PBEsol and LDA.", "r²SCAN+rVV10": 86.9, "r²SCAN": 92.3}], "agreement": {"margin": 0.3, "all methods": {"on_each_member's_sign": {"agree": 4, "disagree": 0}, "on_each_pair's_order": {"agree": 6, "disagree": 0}}, "r²SCAN against r²SCAN+rVV10": {"on_each_member's_sign": {"agree": 4, "disagree": 0}, "on_each_pair's_order": {"agree": 6, "disagree": 0}, "mean_difference": 2.2, "mean_absolute_difference_as_percent_of_the_mean_size": 2.2, "mean_absolute_difference_in_changes_between_members_as_percent_of_their_mean_size": 19.2}, "PBEsol against r²SCAN+rVV10": {"on_each_member's_sign": {"agree": 3, "disagree": 0}, "on_each_pair's_order": {"agree": 3, "disagree": 0}, "mean_difference": -2.67, "mean_absolute_difference_as_percent_of_the_mean_size": 2.5, "mean_absolute_difference_in_changes_between_members_as_percent_of_their_mean_size": 19.4}, "LDA against r²SCAN+rVV10": {"on_each_member's_sign": {"agree": 3, "disagree": 0}, "on_each_pair's_order": {"agree": 3, "disagree": 0}, "mean_difference": -3.43, "mean_absolute_difference_as_percent_of_the_mean_size": 3.2, "mean_absolute_difference_in_changes_between_members_as_percent_of_their_mean_size": 52.2}}}]}